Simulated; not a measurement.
{"formula": "LiBaF3", "space_group": "Pm-3m", "property": "cell", "units": {"volume": "Å³ per atom", "a": "Å"}, "notes": ["A calculated cell leaves out zero-point and thermal expansion, unless its method names them.", "The starting structure is a calculated one from the Materials Project, with 5 atoms in the primitive cell.", "A method without structure_from relaxed the crystal itself. Its time sums all of its runs on this crystal, with any search of magnetic orders. A method with structure_from starts from that ground state, whose runs its time leaves out, and so does one with relaxed_again_from, which then relaxes the crystal by its own method. Runs on elements and free atoms, which many crystals share, are mostly left out too. Machines differ, so like runs' times can differ severalfold. K-points are counted before symmetry."], "calculated": {"the local density approximation": [{"method": "LDA", "program": "dft", "values": {"volume": 11.75, "a": 3.888}, "vCPU_hours": 0.014, "longest_run": "LDA relaxation (5 atoms, 128 k-points, 6 steps): 3 s on 4 vCPUs (AMD EPYC)"}], "GGAs": [{"method": "BLYP", "program": "dft", "values": {"volume": 13.57, "a": 4.079}, "vCPU_hours": 0.016, "longest_run": "BLYP single point (5 atoms, 128 k-points, spin-polarised): 3 s on 4 vCPUs (AMD EPYC)"}, {"method": "PBE", "program": "dft", "values": {"volume": 13.14, "a": 4.036}, "vCPU_hours": 0.013, "longest_run": "PBE relaxation (5 atoms, 128 k-points, 5 steps): 3 s on 4 vCPUs (AMD EPYC)"}, {"method": "PBEsol", "program": "dft", "values": {"volume": 12.41, "a": 3.959}, "vCPU_hours": 0.018, "longest_run": "PBEsol single point with band energies (5 atoms, 128 k-points, bands at 44 k-points): 6 s on 4 vCPUs (AMD EPYC)"}, {"method": "revPBE", "program": "dft", "values": {"volume": 13.78, "a": 4.099}, "vCPU_hours": 0.014, "longest_run": "revPBE single point (5 atoms, 128 k-points, spin-polarised): 3 s on 4 vCPUs (AMD EPYC)"}, {"method": "RPBE", "program": "dft", "values": {"volume": 13.98, "a": 4.12}, "vCPU_hours": 0.014, "longest_run": "RPBE relaxation (5 atoms, 128 k-points, 5 steps): 3 s on 4 vCPUs (AMD EPYC)"}], "GGAs with dispersion forces": [{"method": "PBE+D3", "program": "dft", "values": {"volume": 12.77, "a": 3.997}, "vCPU_hours": 0.016, "longest_run": "PBE+D3 relaxation (5 atoms, 128 k-points, 4 steps): 3 s on 4 vCPUs (AMD EPYC)"}, {"method": "revPBE+D3", "program": "dft", "values": {"volume": 13.03, "a": 4.024}, "vCPU_hours": 0.016, "longest_run": "revPBE+D3 relaxation (5 atoms, 128 k-points, 5 steps): 3 s on 4 vCPUs (AMD EPYC)"}], "meta-GGAs": [{"method": "r²SCAN", "program": "dft", "values": {"volume": 12.62, "a": 3.982}, "vCPU_hours": 0.017, "longest_run": "r²SCAN single point (5 atoms, 128 k-points, spin-polarised): 3 s on 4 vCPUs (AMD EPYC)"}, {"method": "r²SCAN+D3", "program": "dft", "values": {"volume": 12.46, "a": 3.964}, "vCPU_hours": 0.018, "longest_run": "r²SCAN+D3 single point (5 atoms, 128 k-points, spin-polarised): 3 s on 4 vCPUs (AMD EPYC)"}, {"method": "r²SCAN+D4", "program": "dft", "values": {"volume": 12.54, "a": 3.973}, "vCPU_hours": 0.018, "longest_run": "r²SCAN+D4 relaxation (5 atoms, 128 k-points, 4 steps): 4 s on 4 vCPUs (AMD EPYC)"}, {"method": "r²SCAN+rVV10", "program": "dft", "values": {"volume": 12.42, "a": 3.96}, "vCPU_hours": 0.016, "longest_run": "r²SCAN+rVV10 single point (5 atoms, 128 k-points, spin-polarised): 3 s on 4 vCPUs (AMD EPYC)"}], "hybrid functionals": [{"method": "B3LYP", "program": "dft", "values": {"volume": 13.12, "a": 4.033}, "vCPU_hours": 0.071, "longest_run": "B3LYP relaxation (5 atoms, 54 k-points, 6 steps): 6 s on 16 vCPUs (AMD EPYC)"}, {"method": "HSE06", "program": "dft", "values": {"volume": 12.78, "a": 3.998}, "vCPU_hours": 0.17, "longest_run": "HSE06 relaxation (5 atoms, 54 k-points, 5 steps): 28 s on 16 vCPUs (AMD EPYC)"}, {"method": "HSE06+D3", "program": "dft", "values": {"volume": 12.27, "a": 3.944}, "vCPU_hours": 0.097, "longest_run": "HSE06+D3 relaxation (5 atoms, 54 k-points, 4 steps): 11 s on 16 vCPUs (AMD EPYC)"}, {"method": "HSEsol", "program": "dft", "values": {"volume": 12.23, "a": 3.939}, "vCPU_hours": 0.16, "longest_run": "HSEsol single point with band energies (5 atoms, 5×5×5 k-mesh, bands at 1 k-point): 22 s on 16 vCPUs (AMD EPYC)"}, {"method": "PBE0", "program": "dft", "values": {"volume": 12.72, "a": 3.992}, "vCPU_hours": 0.072, "longest_run": "PBE0 relaxation (5 atoms, 54 k-points, 4 steps): 6 s on 16 vCPUs (AMD EPYC)"}, {"method": "r²SCAN0", "program": "dft", "values": {"volume": 12.43, "a": 3.962}, "vCPU_hours": 0.15, "longest_run": "r²SCAN0 relaxation (5 atoms, 54 k-points, 6 steps): 21 s on 16 vCPUs (Intel Xeon)"}, {"method": "r²SCANh", "program": "dft", "values": {"volume": 12.55, "a": 3.974}, "vCPU_hours": 0.081, "longest_run": "r²SCANh relaxation (5 atoms, 54 k-points, 4 steps): 7 s on 16 vCPUs (AMD EPYC)"}]}}